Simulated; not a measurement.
{"material": "amorphous Zr₀.₆Al₀.₄O₁.₃₁N₀.₃₃ on GaN", "family": "amorphous insulators on GaN and silicon carbide", "design": {"channel": "GaN", "host": "Zr", "guest": "Al", "share": 0.4, "nitrogen": 0.2}, "what": "one periodic stack of amorphous Zr₀.₆Al₀.₄O₁.₃₁N₀.₃₃ and GaN(0001), with two interfaces", "formula": "Al18Ga120Zr27H18N136O66", "method": "Quenched from the melt with the learned potential PET-MAD, and partly relaxed in r²SCAN with the channel's inner planes held. The barriers use this stack's line-up, HSE06 edges for the channel, and dielectric-dependent PBE0 edges for the vibrating glass. The channel is two mirrored halves, whose backs are capped with hydrogen and face each other across a gap.", "check_against_measurements": {"summary": "Barriers for holes were compared with 18 photoemission values from three groups, mostly of simple oxides on GaN. A change of insulator within one group's values was 0.63 eV off, against 1.03 eV for predicting no change, but among the metal oxides alone it was hardly better than predicting no change. Barriers for electrons failed the same check (1.6 eV off, no better than no change), and oxynitrides, the interface's own dipole and the other properties are unchecked.", "properties": {"barrier for holes": {"bar": "missed, with an error in a change of 0.63 eV, where 0.5 was allowed and predicting no change gives 1.03", "least_change_taken_as_resolved": "0.65 eV"}}, "failed": {"barrier for electrons": "an error in a change of 1.63 eV, against a bar of 0.50 and 1.60 for predicting no change"}}, "known_limit": "Against 12 measured cases on GaN and SiC, ten of this method's conduction edges were within about 0.8 eV, as often high as low. MgO's was about 3 eV too low, and that of an oxide of Al and Ti 1.5 eV too high. So a change in the barrier for electrons between insulators was no better than predicting none.", "caveats": ["By our own rule, a cell is partly crystallised if its cations' strongest Bragg peak is over half a perfect crystal's. Glassy ones have 0.15 to 0.4 of it, and some lie between.", "The hybrid's gaps of these glasses can miss those of real films by about 2 eV either way. Silica's is 9.9 eV against a measured 8.9 (Afanas'ev and Stesmans, 2000), and MgO's barriers on GaN are 2.3 eV for holes and 0.1 for electrons, against a measured 1.2 and 2.8 (Supardan and colleagues, 2019)."], "against_photoemission": "This very pair wasn't compared. In the check's ZrO₂ on GaN, the insulator's conduction edge over the channel's valence edge is 0.32 eV below one group's measured value, and the barrier for holes is 0.75 eV above one group's measured value. Nitrogen moves the valence edge, and this design may miss by another amount.", "quench_ps": 13.8, "partly_crystallised": false, "strongest_bragg_peak_of_the_cations": 0.275, "barriers_ev": {"electrons": 1.408, "holes": 0.312}, "r2scan_gap_at_one_k_point_ev": 1.938, "largest_force_left_ev_angstrom": 0.076, "structure_from_learned_potential": {"lattice_angstrom": [[9.567, 5.524, 0.0], [-9.567, 5.524, 0.0], [0.0, 0.0, 46.401]], "sites_fractional": [["Ga", 0.0001, 0.5019, 0.6074], ["Ga", 0.1602, 0.8347, 0.6052], ["Ga", 0.9998, 0.0044, 0.6016], ["Ga", 0.1643, 0.3317, 0.6044], ["Ga", 0.333, 0.6687, 0.6039], ["Ga", 0.3344, 0.1704, 0.6025], ["Ga", 0.4966, 0.4985, 0.6049], ["Ga", 0.6642, 0.8338, 0.6012], ["Ga", 0.506, 0.003, 0.6058], ["Ga", 0.664, 0.3382, 0.6059], ["Ga", 0.8314, 0.6705, 0.6049], ["Ga", 0.8327, 0.1713, 0.6026], ["N", 0.1635, 0.6687, 0.5916], ["N", 0.3338, 0.9993, 0.5926], ["N", 0.1671, 0.1691, 0.5891], ["N", 0.331, 0.4996, 0.5914], ["N", 0.4982, 0.8355, 0.5899], ["N", 0.501, 0.3367, 0.5899], ["N", 0.6638, 0.6651, 0.5905], ["N", 0.8316, 0.0033, 0.5898], ["N", 0.6667, 0.1736, 0.5909], ["N", 0.8341, 0.5038, 0.5923], ["N", 0.9966, 0.8345, 0.5901], ["N", 0.0007, 0.338, 0.5907], ["Ga", 0.1655, 0.6664, 0.5493], ["Ga", 0.3335, 0.9993, 0.5493], ["Ga", 0.167, 0.1676, 0.5478], ["Ga", 0.3331, 0.4997, 0.5489], ["Ga", 0.4992, 0.8338, 0.5482], ["Ga", 0.5009, 0.3343, 0.5484], ["Ga", 0.6664, 0.6655, 0.5485], ["Ga", 0.8334, 0.0007, 0.5478], ["Ga", 0.6663, 0.168, 0.5488], ["Ga", 0.8338, 0.5002, 0.5496], ["Ga", 0.9996, 0.8327, 0.5483], ["Ga", 0.0006, 0.3349, 0.5488], ["N", 0.0, 0.5, 0.5349], ["N", 0.1667, 0.8333, 0.5349], ["N", 0.0, 0.0, 0.5349], ["N", 0.1667, 0.3333, 0.5349], ["N", 0.3333, 0.6667, 0.5349], ["N", 0.3333, 0.1667, 0.5349], ["N", 0.5, 0.5, 0.5349], ["N", 0.6667, 0.8333, 0.5349], ["N", 0.5, 0.0, 0.5349], ["N", 0.6667, 0.3333, 0.5349], ["N", 0.8333, 0.6667, 0.5349], ["N", 0.8333, 0.1667, 0.5349], ["Ga", 0.0, 0.5, 0.4927], ["Ga", 0.1667, 0.8333, 0.4927], ["Ga", 0.0, 0.0, 0.4927], ["Ga", 0.1667, 0.3333, 0.4927], ["Ga", 0.3333, 0.6667, 0.4927], ["Ga", 0.3333, 0.1667, 0.4927], ["Ga", 0.5, 0.5, 0.4927], ["Ga", 0.6667, 0.8333, 0.4927], ["Ga", 0.5, 0.0, 0.4927], ["Ga", 0.6667, 0.3333, 0.4927], ["Ga", 0.8333, 0.6667, 0.4927], ["Ga", 0.8333, 0.1667, 0.4927], ["N", 0.1667, 0.6667, 0.4789], ["N", 0.3333, 1.0, 0.4789], ["N", 0.1667, 0.1667, 0.4789], ["N", 0.3333, 0.5, 0.4789], ["N", 0.5, 0.8333, 0.4789], ["N", 0.5, 0.3333, 0.4789], ["N", 0.6667, 0.6667, 0.4789], ["N", 0.8333, 1.0, 0.4789], ["N", 0.6667, 0.1667, 0.4789], ["N", 0.8333, 0.5, 0.4789], ["N", 0.0, 0.8333, 0.4789], ["N", 1.0, 0.3333, 0.4789], ["Ga", 0.1667, 0.6667, 0.4368], ["Ga", 0.3333, 1.0, 0.4368], ["Ga", 0.1667, 0.1667, 0.4368], ["Ga", 0.3333, 0.5, 0.4368], ["Ga", 0.5, 0.8333, 0.4368], ["Ga", 0.5, 0.3333, 0.4368], ["Ga", 0.6667, 0.6667, 0.4368], ["Ga", 0.8333, 1.0, 0.4368], ["Ga", 0.6667, 0.1667, 0.4368], ["Ga", 0.8333, 0.5, 0.4368], ["Ga", 0.0, 0.8333, 0.4368], ["Ga", 1.0, 0.3333, 0.4368], ["N", 0.0, 0.5, 0.423], ["N", 0.1667, 0.8333, 0.423], ["N", 0.0, 0.0, 0.423], ["N", 0.1667, 0.3333, 0.423], ["N", 0.3333, 0.6667, 0.423], ["N", 0.3333, 0.1667, 0.423], ["N", 0.5, 0.5, 0.423], ["N", 0.6667, 0.8333, 0.423], ["N", 0.5, 0.0, 0.423], ["N", 0.6667, 0.3333, 0.423], ["N", 0.8333, 0.6667, 0.423], ["N", 0.8333, 0.1667, 0.423], ["Ga", 0.0, 0.5, 0.3808], ["Ga", 0.1667, 0.8333, 0.3808], ["Ga", 0.0, 0.0, 0.3808], ["Ga", 0.1667, 0.3333, 0.3808], ["Ga", 0.3333, 0.6667, 0.3808], ["Ga", 0.3333, 0.1667, 0.3808], ["Ga", 0.5, 0.5, 0.3808], ["Ga", 0.6667, 0.8333, 0.3808], ["Ga", 0.5, 0.0, 0.3808], ["Ga", 0.6667, 0.3333, 0.3808], ["Ga", 0.8333, 0.6667, 0.3808], ["Ga", 0.8333, 0.1667, 0.3808], ["N", 0.1667, 0.6667, 0.367], ["N", 0.3333, 1.0, 0.367], ["N", 0.1667, 0.1667, 0.367], ["N", 0.3333, 0.5, 0.367], ["N", 0.5, 0.8333, 0.367], ["N", 0.5, 0.3333, 0.367], ["N", 0.6667, 0.6667, 0.367], ["N", 0.8333, 1.0, 0.367], ["N", 0.6667, 0.1667, 0.367], ["N", 0.8333, 0.5, 0.367], ["N", 0.0, 0.8333, 0.367], ["N", 1.0, 0.3333, 0.367], ["H", 0.3333, 1.0, 0.345], ["H", 0.1667, 0.1667, 0.345], ["H", 0.3333, 0.5, 0.345], ["H", 0.5, 0.8333, 0.345], ["H", 0.6667, 0.6667, 0.345], ["H", 0.6667, 0.1667, 0.345], ["H", 0.8333, 0.5, 0.345], ["H", 0.0, 0.8333, 0.345], ["H", 1.0, 0.3333, 0.345], ["Ga", 0.0027, 0.4981, 0.0027], ["Ga", 0.1746, 0.8334, 0.0025], ["Ga", 0.0099, 0.9989, 0.9973], ["Ga", 0.1681, 0.3323, 0.9988], ["Ga", 0.3368, 0.6661, 0.9977], ["Ga", 0.3332, 0.1715, 0.9991], ["Ga", 0.5037, 0.5049, 0.0011], ["Ga", 0.6713, 0.8351, 0.9993], ["Ga", 0.5014, 0.0004, 0.0012], ["Ga", 0.6646, 0.3328, 0.0009], ["Ga", 0.8417, 0.6707, 0.0019], ["Ga", 0.8373, 0.1687, 0.0023], ["N", 0.1713, 0.6634, 0.0143], ["N", 0.3378, 0.0071, 0.0137], ["N", 0.1685, 0.1674, 0.0142], ["N", 0.3349, 0.5011, 0.0131], ["N", 0.5027, 0.8324, 0.0136], ["N", 0.5004, 0.3358, 0.0138], ["N", 0.6733, 0.6705, 0.0135], ["N", 0.8399, 0.9999, 0.0124], ["N", 0.6679, 0.1681, 0.0141], ["N", 0.8336, 0.4986, 0.0141], ["N", 0.0069, 0.8341, 0.0148], ["N", 0.0028, 0.3328, 0.0153], ["Ga", 0.1681, 0.6661, 0.0563], ["Ga", 0.3342, 0.002, 0.056], ["Ga", 0.1666, 0.1666, 0.0556], ["Ga", 0.3326, 0.5001, 0.0554], ["Ga", 0.5, 0.8323, 0.0556], ["Ga", 0.4993, 0.3331, 0.056], ["Ga", 0.6675, 0.6675, 0.056], ["Ga", 0.8349, 0.9994, 0.0553], ["Ga", 0.6668, 0.1668, 0.0563], ["Ga", 0.8332, 0.4997, 0.0564], ["Ga", 0.0011, 0.8345, 0.0563], ["Ga", 0.0012, 0.3331, 0.0567], ["N", 0.0, 0.5, 0.0698], ["N", 0.1667, 0.8333, 0.0698], ["N", 0.0, 0.0, 0.0698], ["N", 0.1667, 0.3333, 0.0698], ["N", 0.3333, 0.6667, 0.0698], ["N", 0.3333, 0.1667, 0.0698], ["N", 0.5, 0.5, 0.0698], ["N", 0.6667, 0.8333, 0.0698], ["N", 0.5, 0.0, 0.0698], ["N", 0.6667, 0.3333, 0.0698], ["N", 0.8333, 0.6667, 0.0698], ["N", 0.8333, 0.1667, 0.0698], ["Ga", 0.0, 0.5, 0.1119], ["Ga", 0.1667, 0.8333, 0.1119], ["Ga", 0.0, 0.0, 0.1119], ["Ga", 0.1667, 0.3333, 0.1119], ["Ga", 0.3333, 0.6667, 0.1119], ["Ga", 0.3333, 0.1667, 0.1119], ["Ga", 0.5, 0.5, 0.1119], ["Ga", 0.6667, 0.8333, 0.1119], ["Ga", 0.5, 0.0, 0.1119], ["Ga", 0.6667, 0.3333, 0.1119], ["Ga", 0.8333, 0.6667, 0.1119], ["Ga", 0.8333, 0.1667, 0.1119], ["N", 0.1667, 0.6667, 0.1257], ["N", 0.3333, 1.0, 0.1257], ["N", 0.1667, 0.1667, 0.1257], ["N", 0.3333, 0.5, 0.1257], ["N", 0.5, 0.8333, 0.1257], ["N", 0.5, 0.3333, 0.1257], ["N", 0.6667, 0.6667, 0.1257], ["N", 0.8333, 1.0, 0.1257], ["N", 0.6667, 0.1667, 0.1257], ["N", 0.8333, 0.5, 0.1257], ["N", 0.0, 0.8333, 0.1257], ["N", 1.0, 0.3333, 0.1257], ["Ga", 0.1667, 0.6667, 0.1679], ["Ga", 0.3333, 1.0, 0.1679], ["Ga", 0.1667, 0.1667, 0.1679], ["Ga", 0.3333, 0.5, 0.1679], ["Ga", 0.5, 0.8333, 0.1679], ["Ga", 0.5, 0.3333, 0.1679], ["Ga", 0.6667, 0.6667, 0.1679], ["Ga", 0.8333, 1.0, 0.1679], ["Ga", 0.6667, 0.1667, 0.1679], ["Ga", 0.8333, 0.5, 0.1679], ["Ga", 0.0, 0.8333, 0.1679], ["Ga", 1.0, 0.3333, 0.1679], ["N", 0.0, 0.5, 0.1817], ["N", 0.1667, 0.8333, 0.1817], ["N", 0.0, 0.0, 0.1817], ["N", 0.1667, 0.3333, 0.1817], ["N", 0.3333, 0.6667, 0.1817], ["N", 0.3333, 0.1667, 0.1817], ["N", 0.5, 0.5, 0.1817], ["N", 0.6667, 0.8333, 0.1817], ["N", 0.5, 0.0, 0.1817], ["N", 0.6667, 0.3333, 0.1817], ["N", 0.8333, 0.6667, 0.1817], ["N", 0.8333, 0.1667, 0.1817], ["Ga", 0.0, 0.5, 0.2239], ["Ga", 0.1667, 0.8333, 0.2239], ["Ga", 0.0, 0.0, 0.2239], ["Ga", 0.1667, 0.3333, 0.2239], ["Ga", 0.3333, 0.6667, 0.2239], ["Ga", 0.3333, 0.1667, 0.2239], ["Ga", 0.5, 0.5, 0.2239], ["Ga", 0.6667, 0.8333, 0.2239], ["Ga", 0.5, 0.0, 0.2239], ["Ga", 0.6667, 0.3333, 0.2239], ["Ga", 0.8333, 0.6667, 0.2239], ["Ga", 0.8333, 0.1667, 0.2239], ["N", 0.1667, 0.6667, 0.2377], ["N", 0.3333, 1.0, 0.2377], ["N", 0.1667, 0.1667, 0.2377], ["N", 0.3333, 0.5, 0.2377], ["N", 0.5, 0.8333, 0.2377], ["N", 0.5, 0.3333, 0.2377], ["N", 0.6667, 0.6667, 0.2377], ["N", 0.8333, 1.0, 0.2377], ["N", 0.6667, 0.1667, 0.2377], ["N", 0.8333, 0.5, 0.2377], ["N", 0.0, 0.8333, 0.2377], ["N", 1.0, 0.3333, 0.2377], ["H", 0.3333, 1.0, 0.2597], ["H", 0.1667, 0.1667, 0.2597], ["H", 0.3333, 0.5, 0.2597], ["H", 0.5, 0.8333, 0.2597], ["H", 0.6667, 0.6667, 0.2597], ["H", 0.6667, 0.1667, 0.2597], ["H", 0.8333, 0.5, 0.2597], ["H", 0.0, 0.8333, 0.2597], ["H", 1.0, 0.3333, 0.2597], ["Zr", 0.6828, 0.0214, 0.938], ["N", 0.1355, 0.8674, 0.7409], ["O", 0.6682, 0.0166, 0.8573], ["N", 0.18, 0.0419, 0.8406], ["O", 0.3628, 0.6876, 0.9571], ["N", 0.4329, 0.081, 0.8594], ["Zr", 0.7615, 0.3397, 0.7807], ["Zr", 0.2122, 0.7122, 0.6672], ["N", 0.1411, 0.312, 0.9591], ["Al", 0.5419, 0.2661, 0.8714], ["Al", 0.4935, 0.8563, 0.7112], ["O", 0.4598, 0.096, 0.7444], ["O", 0.0365, 0.8022, 0.8002], ["Zr", 0.9602, 0.8884, 0.7241], ["O", 0.5042, 0.9898, 0.9615], ["N", 0.1215, 0.0158, 0.6904], ["N", 0.924, 0.6759, 0.7018], ["Al", 0.8062, 0.2184, 0.7152], ["Al", 0.1814, 0.8332, 0.7777], ["O", 0.8349, 0.0604, 0.9083], ["Zr", 0.5532, 0.0212, 0.771], ["N", 0.3629, 0.8933, 0.6919], ["Al", 0.9958, 0.3253, 0.9476], ["Zr", 0.5026, 0.3719, 0.9343], ["Zr", 0.0626, 0.6498, 0.7314], ["Zr", 0.9418, 0.6124, 0.8198], ["O", 0.8722, 0.6939, 0.8492], ["Zr", 0.8294, 0.498, 0.6702], ["O", 0.8882, 0.5304, 0.7547], ["O", 0.6938, 0.5016, 0.9125], ["O", 0.0207, 0.0101, 0.6411], ["Al", 0.8703, 0.0868, 0.7673], ["N", 0.5938, 0.173, 0.7995], ["O", 0.6521, 0.3554, 0.9605], ["O", 0.6831, 0.7513, 0.8948], ["Al", 0.9991, 0.3229, 0.6597], ["O", 0.5028, 0.5001, 0.6453], ["Zr", 0.3304, 0.5976, 0.7665], ["O", 0.5626, 0.0207, 0.6436], ["O", 0.85, 0.1736, 0.6431], ["O", 0.4413, 0.8076, 0.7473], ["O", 0.7213, 0.3267, 0.8692], ["O", 0.8347, 0.6892, 0.6461], ["O", 0.4984, 0.8425, 0.9174], ["O", 0.1591, 0.5969, 0.7029], ["O", 0.9852, 0.2674, 0.8578], ["O", 0.616, 0.3827, 0.7543], ["Zr", 0.3748, 0.1096, 0.8195], ["Zr", 0.0766, 0.8379, 0.9366], ["Al", 0.3588, 0.8475, 0.942], ["O", 0.2928, 0.3019, 0.6859], ["Zr", 0.1056, 0.4495, 0.8321], ["O", 0.3372, 0.2181, 0.9586], ["Zr", 0.6341, 0.6697, 0.6702], ["O", 0.4082, 0.2792, 0.7933], ["Al", 0.1605, 0.1708, 0.9456], ["O", 0.9674, 0.6421, 0.9122], ["O", 0.1218, 0.8167, 0.6458], ["O", 0.7316, 0.4993, 0.8066], ["O", 0.7479, 0.805, 0.8135], ["O", 0.9694, 0.0814, 0.7968], ["O", 0.9293, 0.4174, 0.8088], ["O", 0.4663, 0.1816, 0.6859], ["O", 0.0943, 0.6129, 0.8435], ["Al", 0.1019, 0.3139, 0.8882], ["N", 0.0139, 0.8929, 0.8987], ["N", 0.7985, 0.203, 0.7552], ["Zr", 0.8411, 0.5046, 0.941], ["O", 0.4672, 0.3491, 0.8503], ["N", 0.656, 0.0442, 0.6998], ["O", 0.3407, 0.9451, 0.794], ["O", 0.5376, 0.5963, 0.8451], ["Al", 0.4186, 0.4661, 0.8688], ["O", 0.1303, 0.2935, 0.644], ["Zr", 0.979, 0.9474, 0.8224], ["N", 0.0567, 0.9907, 0.9584], ["Zr", 0.7438, 0.5615, 0.7318], ["O", 0.3295, 0.6756, 0.643], ["N", 0.9958, 0.4862, 0.6492], ["O", 0.212, 0.8182, 0.9642], ["Zr", 0.6537, 0.8156, 0.8518], ["N", 0.7862, 0.7485, 0.7481], ["O", 0.9647, 0.2412, 0.695], ["Al", 0.5187, 0.0599, 0.6767], ["O", 0.2352, 0.4314, 0.7408], ["O", 0.1742, 0.671, 0.7704], ["O", 0.2435, 0.4291, 0.8666], ["O", 0.837, 0.87, 0.6844], ["O", 0.8314, 0.1835, 0.9618], ["O", 0.6261, 0.1112, 0.907], ["Zr", 0.7583, 0.9986, 0.6677], ["O", 0.5199, 0.5341, 0.9609], ["Al", 0.1766, 0.1616, 0.6597], ["Zr", 0.5432, 0.4842, 0.8089], ["O", 0.4559, 0.7779, 0.858], ["O", 0.628, 0.4992, 0.6921], ["O", 0.3349, 0.2036, 0.641], ["O", 0.9814, 0.4664, 0.9625], ["Zr", 0.8377, 0.6951, 0.8897], ["O", 0.1234, 0.1728, 0.9034], ["O", 0.2448, 0.4929, 0.8031], ["O", 0.4434, 0.4949, 0.907], ["Zr", 0.1675, 0.2559, 0.7201], ["O", 0.8853, 0.6764, 0.9622], ["O", 0.4232, 0.2347, 0.9014], ["O", 0.6703, 0.8402, 0.9582], ["O", 0.6499, 0.364, 0.6457], ["N", 0.2831, 0.9049, 0.9093], ["O", 0.9787, 0.0768, 0.7388], ["Zr", 0.2442, 0.0416, 0.8835], ["O", 0.6964, 0.9409, 0.7722], ["O", 0.9856, 0.3424, 0.9101], ["N", 0.5149, 0.608, 0.7795], ["O", 0.6688, 0.831, 0.6411], ["O", 0.5455, 0.7463, 0.6946], ["O", 0.802, 0.3663, 0.7012], ["Al", 0.4763, 0.3328, 0.6661], ["Zr", 0.5216, 0.6777, 0.9318], ["Al", 0.9879, 0.8581, 0.6629], ["O", 0.879, 0.9589, 0.8586], ["Al", 0.4476, 0.2428, 0.7579], ["O", 0.2944, 0.1941, 0.7382], ["Zr", 0.7912, 0.1966, 0.877], ["Al", 0.95, 0.0125, 0.8938], ["Zr", 0.4662, 0.9342, 0.88], ["Zr", 0.2914, 0.0238, 0.7123], ["Al", 0.6826, 0.7734, 0.7767]]}, "structure_after_r2scan": {"lattice_angstrom": [[9.567, 5.524, 0.0], [-9.567, 5.524, 0.0], [0.0, 0.0, 46.401]], "sites_fractional": [["Ga", 0.9969, 0.4975, 0.6077], ["Ga", 0.1578, 0.8309, 0.6056], ["Ga", 0.9986, 0.0015, 0.6015], ["Ga", 0.162, 0.3287, 0.6048], ["Ga", 0.3307, 0.666, 0.604], ["Ga", 0.3321, 0.1679, 0.6028], ["Ga", 0.4944, 0.4958, 0.6052], ["Ga", 0.662, 0.8297, 0.6011], ["Ga", 0.5041, 0.9996, 0.6061], ["Ga", 0.6611, 0.3348, 0.6061], ["Ga", 0.8292, 0.6672, 0.6051], ["Ga", 0.8307, 0.1673, 0.6031], ["N", 0.1611, 0.6656, 0.5916], ["N", 0.332, 0.9967, 0.5929], ["N", 0.1656, 0.1672, 0.5891], ["N", 0.3288, 0.4969, 0.5915], ["N", 0.4964, 0.8327, 0.5899], ["N", 0.4987, 0.3339, 0.59], ["N", 0.662, 0.6616, 0.5904], ["N", 0.8297, 0.9999, 0.5898], ["N", 0.665, 0.1703, 0.5912], ["N", 0.8315, 0.5005, 0.5924], ["N", 0.9949, 0.8313, 0.5901], ["N", 0.9984, 0.3342, 0.5908], ["Ga", 0.1651, 0.666, 0.5495], ["Ga", 0.3333, 0.9989, 0.5496], ["Ga", 0.167, 0.1677, 0.5479], ["Ga", 0.3328, 0.4993, 0.5492], ["Ga", 0.4989, 0.8336, 0.5483], ["Ga", 0.5007, 0.3341, 0.5486], ["Ga", 0.6663, 0.6651, 0.5485], ["Ga", 0.8332, 0.0006, 0.548], ["Ga", 0.6662, 0.1677, 0.5491], ["Ga", 0.8335, 0.4999, 0.5498], ["Ga", 0.9994, 0.8323, 0.5484], ["Ga", 0.0004, 0.3345, 0.549], ["N", 0.0, 0.5, 0.5349], ["N", 0.1667, 0.8333, 0.5349], ["N", 0.0, 0.0, 0.5349], ["N", 0.1667, 0.3333, 0.5349], ["N", 0.3333, 0.6667, 0.5349], ["N", 0.3333, 0.1667, 0.5349], ["N", 0.5, 0.5, 0.5349], ["N", 0.6667, 0.8333, 0.5349], ["N", 0.5, 0.0, 0.5349], ["N", 0.6667, 0.3333, 0.5349], ["N", 0.8333, 0.6667, 0.5349], ["N", 0.8333, 0.1667, 0.5349], ["Ga", 0.0, 0.5, 0.4927], ["Ga", 0.1667, 0.8333, 0.4927], ["Ga", 0.0, 0.0, 0.4927], ["Ga", 0.1667, 0.3333, 0.4927], ["Ga", 0.3333, 0.6667, 0.4927], ["Ga", 0.3333, 0.1667, 0.4927], ["Ga", 0.5, 0.5, 0.4927], ["Ga", 0.6667, 0.8333, 0.4927], ["Ga", 0.5, 0.0, 0.4927], ["Ga", 0.6667, 0.3333, 0.4927], ["Ga", 0.8333, 0.6667, 0.4927], ["Ga", 0.8333, 0.1667, 0.4927], ["N", 0.1667, 0.6667, 0.4789], ["N", 0.3333, 1.0, 0.4789], ["N", 0.1667, 0.1667, 0.4789], ["N", 0.3333, 0.5, 0.4789], ["N", 0.5, 0.8333, 0.4789], ["N", 0.5, 0.3333, 0.4789], ["N", 0.6667, 0.6667, 0.4789], ["N", 0.8333, 1.0, 0.4789], ["N", 0.6667, 0.1667, 0.4789], ["N", 0.8333, 0.5, 0.4789], ["N", 0.0, 0.8333, 0.4789], ["N", 1.0, 0.3333, 0.4789], ["Ga", 0.1667, 0.6667, 0.4368], ["Ga", 0.3333, 1.0, 0.4368], ["Ga", 0.1667, 0.1667, 0.4368], ["Ga", 0.3333, 0.5, 0.4368], ["Ga", 0.5, 0.8333, 0.4368], ["Ga", 0.5, 0.3333, 0.4368], ["Ga", 0.6667, 0.6667, 0.4368], ["Ga", 0.8333, 1.0, 0.4368], ["Ga", 0.6667, 0.1667, 0.4368], ["Ga", 0.8333, 0.5, 0.4368], ["Ga", 0.0, 0.8333, 0.4368], ["Ga", 1.0, 0.3333, 0.4368], ["N", 0.0, 0.5, 0.423], ["N", 0.1667, 0.8333, 0.423], ["N", 0.0, 0.0, 0.423], ["N", 0.1667, 0.3333, 0.423], ["N", 0.3333, 0.6667, 0.423], ["N", 0.3333, 0.1667, 0.423], ["N", 0.5, 0.5, 0.423], ["N", 0.6667, 0.8333, 0.423], ["N", 0.5, 0.0, 0.423], ["N", 0.6667, 0.3333, 0.423], ["N", 0.8333, 0.6667, 0.423], ["N", 0.8333, 0.1667, 0.423], ["Ga", 0.0, 0.5, 0.3808], ["Ga", 0.1667, 0.8333, 0.3808], ["Ga", 0.0, 0.0, 0.3808], ["Ga", 0.1667, 0.3333, 0.3808], ["Ga", 0.3333, 0.6667, 0.3808], ["Ga", 0.3333, 0.1667, 0.3808], ["Ga", 0.5, 0.5, 0.3808], ["Ga", 0.6667, 0.8333, 0.3808], ["Ga", 0.5, 0.0, 0.3808], ["Ga", 0.6667, 0.3333, 0.3808], ["Ga", 0.8333, 0.6667, 0.3808], ["Ga", 0.8333, 0.1667, 0.3808], ["N", 0.1667, 0.6667, 0.367], ["N", 0.3333, 1.0, 0.367], ["N", 0.1667, 0.1667, 0.367], ["N", 0.3333, 0.5, 0.367], ["N", 0.5, 0.8333, 0.367], ["N", 0.5, 0.3333, 0.367], ["N", 0.6667, 0.6667, 0.367], ["N", 0.8333, 1.0, 0.367], ["N", 0.6667, 0.1667, 0.367], ["N", 0.8333, 0.5, 0.367], ["N", 0.0, 0.8333, 0.367], ["N", 1.0, 0.3333, 0.367], ["H", 0.3333, 1.0, 0.345], ["H", 0.1667, 0.1667, 0.345], ["H", 0.3333, 0.5, 0.345], ["H", 0.5, 0.8333, 0.345], ["H", 0.6667, 0.6667, 0.345], ["H", 0.6667, 0.1667, 0.345], ["H", 0.8333, 0.5, 0.345], ["H", 0.0, 0.8333, 0.345], ["H", 1.0, 0.3333, 0.345], ["Ga", 0.0022, 0.4978, 0.0025], ["Ga", 0.1738, 0.833, 0.0024], ["Ga", 0.0102, 0.9986, 0.9971], ["Ga", 0.1674, 0.3318, 0.9985], ["Ga", 0.3363, 0.666, 0.9978], ["Ga", 0.3328, 0.1715, 0.9989], ["Ga", 0.5032, 0.5044, 0.0008], ["Ga", 0.6703, 0.8341, 0.9991], ["Ga", 0.5007, 0.9997, 0.001], ["Ga", 0.6647, 0.333, 0.0006], ["Ga", 0.8415, 0.67, 0.0015], ["Ga", 0.8364, 0.1678, 0.0023], ["N", 0.1708, 0.6631, 0.0144], ["N", 0.3375, 0.0067, 0.0136], ["N", 0.1686, 0.1674, 0.0142], ["N", 0.3348, 0.5009, 0.013], ["N", 0.5025, 0.8321, 0.0137], ["N", 0.5004, 0.3358, 0.0137], ["N", 0.6732, 0.67, 0.0134], ["N", 0.8391, 0.9992, 0.0124], ["N", 0.6674, 0.1678, 0.014], ["N", 0.8336, 0.4984, 0.0142], ["N", 0.0066, 0.8337, 0.0147], ["N", 0.0022, 0.3325, 0.0152], ["Ga", 0.1679, 0.666, 0.0562], ["Ga", 0.3342, 0.0021, 0.0559], ["Ga", 0.1666, 0.1667, 0.0555], ["Ga", 0.3325, 0.5, 0.0552], ["Ga", 0.5, 0.8324, 0.0556], ["Ga", 0.4993, 0.3332, 0.0558], ["Ga", 0.6675, 0.6675, 0.0558], ["Ga", 0.8348, 0.9993, 0.0552], ["Ga", 0.6666, 0.1669, 0.0561], ["Ga", 0.8332, 0.4997, 0.0563], ["Ga", 0.001, 0.8344, 0.0562], ["Ga", 0.0011, 0.3331, 0.0565], ["N", 0.0, 0.5, 0.0698], ["N", 0.1667, 0.8333, 0.0698], ["N", 0.0, 0.0, 0.0698], ["N", 0.1667, 0.3333, 0.0698], ["N", 0.3333, 0.6667, 0.0698], ["N", 0.3333, 0.1667, 0.0698], ["N", 0.5, 0.5, 0.0698], ["N", 0.6667, 0.8333, 0.0698], ["N", 0.5, 0.0, 0.0698], ["N", 0.6667, 0.3333, 0.0698], ["N", 0.8333, 0.6667, 0.0698], ["N", 0.8333, 0.1667, 0.0698], ["Ga", 0.0, 0.5, 0.1119], ["Ga", 0.1667, 0.8333, 0.1119], ["Ga", 0.0, 0.0, 0.1119], ["Ga", 0.1667, 0.3333, 0.1119], ["Ga", 0.3333, 0.6667, 0.1119], ["Ga", 0.3333, 0.1667, 0.1119], ["Ga", 0.5, 0.5, 0.1119], ["Ga", 0.6667, 0.8333, 0.1119], ["Ga", 0.5, 0.0, 0.1119], ["Ga", 0.6667, 0.3333, 0.1119], ["Ga", 0.8333, 0.6667, 0.1119], ["Ga", 0.8333, 0.1667, 0.1119], ["N", 0.1667, 0.6667, 0.1257], ["N", 0.3333, 1.0, 0.1257], ["N", 0.1667, 0.1667, 0.1257], ["N", 0.3333, 0.5, 0.1257], ["N", 0.5, 0.8333, 0.1257], ["N", 0.5, 0.3333, 0.1257], ["N", 0.6667, 0.6667, 0.1257], ["N", 0.8333, 1.0, 0.1257], ["N", 0.6667, 0.1667, 0.1257], ["N", 0.8333, 0.5, 0.1257], ["N", 0.0, 0.8333, 0.1257], ["N", 1.0, 0.3333, 0.1257], ["Ga", 0.1667, 0.6667, 0.1679], ["Ga", 0.3333, 1.0, 0.1679], ["Ga", 0.1667, 0.1667, 0.1679], ["Ga", 0.3333, 0.5, 0.1679], ["Ga", 0.5, 0.8333, 0.1679], ["Ga", 0.5, 0.3333, 0.1679], ["Ga", 0.6667, 0.6667, 0.1679], ["Ga", 0.8333, 1.0, 0.1679], ["Ga", 0.6667, 0.1667, 0.1679], ["Ga", 0.8333, 0.5, 0.1679], ["Ga", 0.0, 0.8333, 0.1679], ["Ga", 1.0, 0.3333, 0.1679], ["N", 0.0, 0.5, 0.1817], ["N", 0.1667, 0.8333, 0.1817], ["N", 0.0, 0.0, 0.1817], ["N", 0.1667, 0.3333, 0.1817], ["N", 0.3333, 0.6667, 0.1817], ["N", 0.3333, 0.1667, 0.1817], ["N", 0.5, 0.5, 0.1817], ["N", 0.6667, 0.8333, 0.1817], ["N", 0.5, 0.0, 0.1817], ["N", 0.6667, 0.3333, 0.1817], ["N", 0.8333, 0.6667, 0.1817], ["N", 0.8333, 0.1667, 0.1817], ["Ga", 0.0, 0.5, 0.2239], ["Ga", 0.1667, 0.8333, 0.2239], ["Ga", 0.0, 0.0, 0.2239], ["Ga", 0.1667, 0.3333, 0.2239], ["Ga", 0.3333, 0.6667, 0.2239], ["Ga", 0.3333, 0.1667, 0.2239], ["Ga", 0.5, 0.5, 0.2239], ["Ga", 0.6667, 0.8333, 0.2239], ["Ga", 0.5, 0.0, 0.2239], ["Ga", 0.6667, 0.3333, 0.2239], ["Ga", 0.8333, 0.6667, 0.2239], ["Ga", 0.8333, 0.1667, 0.2239], ["N", 0.1667, 0.6667, 0.2377], ["N", 0.3333, 1.0, 0.2377], ["N", 0.1667, 0.1667, 0.2377], ["N", 0.3333, 0.5, 0.2377], ["N", 0.5, 0.8333, 0.2377], ["N", 0.5, 0.3333, 0.2377], ["N", 0.6667, 0.6667, 0.2377], ["N", 0.8333, 1.0, 0.2377], ["N", 0.6667, 0.1667, 0.2377], ["N", 0.8333, 0.5, 0.2377], ["N", 0.0, 0.8333, 0.2377], ["N", 1.0, 0.3333, 0.2377], ["H", 0.3333, 1.0, 0.2597], ["H", 0.1667, 0.1667, 0.2597], ["H", 0.3333, 0.5, 0.2597], ["H", 0.5, 0.8333, 0.2597], ["H", 0.6667, 0.6667, 0.2597], ["H", 0.6667, 0.1667, 0.2597], ["H", 0.8333, 0.5, 0.2597], ["H", 0.0, 0.8333, 0.2597], ["H", 1.0, 0.3333, 0.2597], ["Zr", 0.6807, 0.0176, 0.9378], ["N", 0.1249, 0.8549, 0.7404], ["O", 0.6622, 0.0104, 0.8573], ["N", 0.1706, 0.0312, 0.8408], ["O", 0.3599, 0.6853, 0.9574], ["N", 0.425, 0.075, 0.8595], ["Zr", 0.7515, 0.3264, 0.781], ["Zr", 0.2039, 0.7023, 0.6675], ["N", 0.138, 0.3095, 0.9588], ["Al", 0.5339, 0.2606, 0.8711], ["Al", 0.4844, 0.849, 0.7111], ["O", 0.4487, 0.0832, 0.7446], ["O", 0.0268, 0.7945, 0.7994], ["Zr", 0.9494, 0.8771, 0.7239], ["O", 0.5026, 0.9878, 0.9615], ["N", 0.1134, 0.0083, 0.6905], ["N", 0.9104, 0.6633, 0.7025], ["Al", 0.7982, 0.2093, 0.7156], ["Al", 0.1708, 0.8218, 0.7772], ["O", 0.8308, 0.0551, 0.908], ["Zr", 0.5416, 0.0074, 0.7715], ["N", 0.3547, 0.8859, 0.6916], ["Al", 0.9913, 0.3218, 0.9476], ["Zr", 0.5018, 0.3686, 0.9341], ["Zr", 0.0487, 0.6354, 0.7316], ["Zr", 0.9321, 0.6029, 0.8186], ["O", 0.8702, 0.6887, 0.8488], ["Zr", 0.8217, 0.4881, 0.6705], ["O", 0.8757, 0.5208, 0.7559], ["O", 0.6922, 0.499, 0.9121], ["O", 0.0217, 0.0055, 0.6406], ["Al", 0.8594, 0.0748, 0.7675], ["N", 0.5825, 0.1601, 0.7994], ["O", 0.6535, 0.3553, 0.9604], ["O", 0.6754, 0.744, 0.895], ["Al", 0.9923, 0.3143, 0.6604], ["O", 0.5001, 0.4952, 0.6452], ["Zr", 0.3204, 0.586, 0.7663], ["O", 0.5578, 0.0127, 0.6441], ["O", 0.8449, 0.164, 0.6434], ["O", 0.4309, 0.796, 0.747], ["O", 0.712, 0.3186, 0.8684], ["O", 0.8305, 0.6832, 0.6462], ["O", 0.4943, 0.8384, 0.9175], ["O", 0.1498, 0.5881, 0.7032], ["O", 0.9795, 0.2596, 0.8583], ["O", 0.6046, 0.3686, 0.7548], ["Zr", 0.3631, 0.0959, 0.8193], ["Zr", 0.0752, 0.8353, 0.9363], ["Al", 0.3565, 0.8447, 0.9421], ["O", 0.2847, 0.2941, 0.6866], ["Zr", 0.0981, 0.4422, 0.8321], ["O", 0.3365, 0.218, 0.9588], ["Zr", 0.6324, 0.6643, 0.6705], ["O", 0.3969, 0.2665, 0.7938], ["Al", 0.1591, 0.1694, 0.9454], ["O", 0.9656, 0.6415, 0.9116], ["O", 0.1157, 0.808, 0.646], ["O", 0.72, 0.4897, 0.8071], ["O", 0.7385, 0.7953, 0.8133], ["O", 0.9581, 0.0702, 0.7971], ["O", 0.9181, 0.4044, 0.8092], ["O", 0.4582, 0.1746, 0.6861], ["O", 0.0856, 0.606, 0.8422], ["Al", 0.0958, 0.3118, 0.8887], ["N", 0.0117, 0.891, 0.8988], ["N", 0.789, 0.1918, 0.7554], ["Zr", 0.8409, 0.5027, 0.9402], ["O", 0.456, 0.3426, 0.8509], ["N", 0.6466, 0.0375, 0.7003], ["O", 0.3295, 0.9316, 0.7938], ["O", 0.5288, 0.5898, 0.8448], ["Al", 0.4109, 0.4624, 0.8691], ["O", 0.1247, 0.288, 0.6442], ["Zr", 0.9694, 0.9356, 0.8222], ["N", 0.0567, 0.9898, 0.9583], ["Zr", 0.7301, 0.5491, 0.7326], ["O", 0.3226, 0.6699, 0.6431], ["N", 0.9884, 0.478, 0.6493], ["O", 0.2099, 0.8159, 0.9642], ["Zr", 0.6453, 0.8077, 0.8518], ["N", 0.7761, 0.7385, 0.7478], ["O", 0.9581, 0.234, 0.6957], ["Al", 0.5101, 0.0533, 0.6769], ["O", 0.2233, 0.4186, 0.7412], ["O", 0.1608, 0.6585, 0.7705], ["O", 0.2369, 0.429, 0.8674], ["O", 0.8306, 0.8646, 0.6837], ["O", 0.8285, 0.1794, 0.9619], ["O", 0.6224, 0.1066, 0.9072], ["Zr", 0.7416, 0.9874, 0.6677], ["O", 0.5178, 0.531, 0.9608], ["Al", 0.1715, 0.1562, 0.6601], ["Zr", 0.5318, 0.4733, 0.8091], ["O", 0.4487, 0.7729, 0.8582], ["O", 0.6168, 0.4892, 0.6923], ["O", 0.3302, 0.2006, 0.6412], ["O", 0.9787, 0.4638, 0.9626], ["Zr", 0.8345, 0.694, 0.8891], ["O", 0.1197, 0.1708, 0.9034], ["O", 0.2374, 0.4847, 0.8032], ["O", 0.4386, 0.4895, 0.9072], ["Zr", 0.1566, 0.2432, 0.7206], ["O", 0.8852, 0.6736, 0.9622], ["O", 0.4208, 0.2296, 0.9018], ["O", 0.6674, 0.8364, 0.9582], ["O", 0.6448, 0.3565, 0.6458], ["N", 0.2792, 0.9022, 0.9098], ["O", 0.9673, 0.0647, 0.7391], ["Zr", 0.2371, 0.0372, 0.8833], ["O", 0.6853, 0.9292, 0.7723], ["O", 0.9771, 0.3384, 0.9103], ["N", 0.5057, 0.596, 0.7791], ["O", 0.6614, 0.8203, 0.6405], ["O", 0.5445, 0.7482, 0.6933], ["O", 0.797, 0.3588, 0.7017], ["Al", 0.4696, 0.3273, 0.6667], ["Zr", 0.5176, 0.6735, 0.9317], ["Al", 0.9836, 0.8549, 0.6626], ["O", 0.8701, 0.945, 0.8589], ["Al", 0.4367, 0.2291, 0.7585], ["O", 0.2842, 0.1821, 0.7388], ["Zr", 0.7841, 0.1909, 0.8765], ["Al", 0.9468, 0.0099, 0.8932], ["Zr", 0.4598, 0.9297, 0.8803], ["Zr", 0.2818, 0.0133, 0.7127], ["Al", 0.6727, 0.7624, 0.7767]]}, "definitions": "The barrier for holes is the channel's valence edge less the insulator's, and that for electrons is the insulator's conduction edge less the channel's. By our own rule, the glass's valence edge passes over one filled level for every 20 anions, which in oxides usually puts it 0.2 to 0.7 eV under the highest, and with nitrogen can put it further. Its conduction edge passes over up to as many empty levels that are spread over fewer than ten atoms.", "run_times": ["r²SCAN and HSE06 on the channel's crystal (4 atoms): 11 s on 16 vCPUs (Intel Xeon).", "melt, quench and vibrations of the glass with PET-MAD, 6 runs (111 atoms): 1,572 to 2,628 s each on 4 vCPUs (AMD EPYC).", "r²SCAN relaxation of the glass in the DFT code, 6 runs (111 atoms): 192 to 548 s each on 16 vCPUs (Intel Xeon).", "levels of the glass in the DFT code, once with HSE06 and twice with dielectric-dependent PBE0, 6 runs (111 atoms): 330 to 561 s each on 16 vCPUs (Intel Xeon).", "melt and quench of the insulator on the channel with PET-MAD, 10 runs (295 atoms): 1,022 to 1,912 s each on 16 vCPUs (AMD EPYC).", "r²SCAN relaxation of the stack in the DFT code, 10 runs (385 atoms): 374 to 1,370 s each on 16 vCPUs (AMD EPYC, Intel Xeon)."]}